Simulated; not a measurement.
{"formula": "NaHg2O2Cl", "space_group": "P6_222", "property": "band gap", "method": {"name": "HSE06, without phonons or spin–orbit coupling, but for the values that name the coupling", "program": "dft", "known_error": "In our tests on 150 semiconductors to which it gave 1 to 4 eV, HSE06 missed the measured gap by 0.3 eV on average, and was up to about 1 eV too narrow in ionic ones."}, "notes": ["The change that spin–orbit coupling makes to the gap is from HSE06 made self-consistent with it.", "In our tests on 16 gaps under 4 eV, HSE06 with the coupling was 0.2 eV narrower than measured on average, and it can be 1 eV narrower in an ionic crystal."], "structure": {"cell": {"a": 6.543, "c": 9.615}, "sites": [["Na", "3a", 0, 0, 0], ["Hg", "6f", 0.5, 0, 0.1724], ["O", "6j", 0.1472, 0.2944, 0.5], ["Cl", "3d", 0.5, 0, 0.5]], "relaxed_in": "r²SCAN", "starting_structure": "a calculated one from the Open Quantum Materials Database"}, "values": {"band_gap_eV": 3.4, "gap_type": "indirect", "valence_top_at": "M", "conduction_bottom_at": "Γ", "least_direct_gap_eV": 3.58, "least_direct_gap_at": "Γ", "band_gap_with_spin_orbit_eV": 3.32, "least_direct_gap_with_spin_orbit_eV": 3.53}, "ground_state": {"method": "r²SCAN", "program": "dft", "energy_above_hull_meV_per_atom": 0, "band_gap_eV": 2.47, "band_gap_with_spin_orbit_eV": 2.44, "magnetic_order": "none"}, "run_times": {"this_property": ["HSE06 single point with band energies, 2 runs (18 atoms): 36 s (18 k-points, bands at 1 k-point) and 86 s (48 k-points, bands at 5 k-points) on 16 vCPUs (Intel Xeon).", "HSE06+SOC single point with band energies (18 atoms, 18 k-points, bands at 1 k-point): 1.8 min on 32 vCPUs (Intel Xeon).", "Together these used 89 vCPU-minutes."]}}